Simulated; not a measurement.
{"formula": "CuBeCr4Se8", "space_group": "F-43m", "property": "band gap", "method": {"name": "HSE06, without phonons or spin–orbit coupling", "program": "dft", "known_error": "In our tests HSE06 left no gap in two magnets that are measured to have one of about 1 eV or more."}, "notes": ["The calculation keeps the crystal's symmetry, so it could miss a gap that needs orbitals or charges to order, or atoms to pair.", "The remaining notes are on the crystal's structure and ground state.", "Without a U, r²SCAN can turn an insulating sulfide or selenide with moments into a metal, as r²SCAN did GaV₄S₈ in our tests, though most such metals had no gap in HSE06 either.", "r²SCAN can give a metal moments that are too large, or that the real one lacks, and can choose the wrong order."], "values": {"band_gap_eV": 0.0}, "structure": {"cell": {"a": 10.316}, "sites": [["Cu", "4a", 0, 0, 0], ["Be", "4c", 0.25, 0.25, 0.25], ["Cr", "16e", 0.6256, 0.6256, 0.6256], ["Se", "16e", 0.3783, 0.3783, 0.3783], ["Se", "16e", 0.8679, 0.8679, 0.8679]], "relaxed_in": "r²SCAN", "starting_structure": "a guess, made by putting other elements into another crystal's structure, and relaxing or resizing it with learned potentials"}, "ground_state": {"method": "r²SCAN", "program": "dft", "energy_above_hull_meV_per_atom": 9, "band_gap_eV": 0.0, "magnetic_order": "ferromagnetic"}, "notes_on_the_results": {"notes": ["Neither spin has a gap at the Fermi level in HSE06.", "The remaining notes are on the crystal's structure and ground state.", "The ground state's Fermi level lies about 0.3 eV below a gap of about 0.7 eV, with 1 hole between them for every 14 atoms."]}, "run_times": {"this_property": ["HSE06 single point with band energies (14 atoms, 4×4×4 k-mesh, bands at 3 k-points, spin-polarised): 3.8 min on 16 vCPUs (Intel Xeon).", "HSE06 single point with band energies (14 atoms, 4×4×4 k-mesh, bands at 3 k-points, spin-polarised): 2.3 min on 32 vCPUs (Intel Xeon).", "PBEsol+U single point, 6 runs (14 atoms, 2×2×2 k-mesh, spin-polarised): 13 to 24 s each on 4 vCPUs (Intel Xeon), summing to 1.9 min.", "PBEsol+U search for the lowest filling of the orbitals (14 atoms, 2×2×2 k-mesh, spin-polarised, light settings): 16 s on 4 vCPUs (Intel Xeon).", "Together these used 2.4 vCPU-hours."]}}